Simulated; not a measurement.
{"film": "amorphous In–Ta oxide (In:Ta = 5:1)", "defect": "an oxygen vacancy", "series": "Oxygen vacancies in amorphous In–Ta oxide (In:Ta = 5:1), from site to site", "method": "Plane-wave PAW DFT in our DFT code, at the one k-point (¼, ¼, ¼) and at the film's own fixed lattice. r²SCAN found the structures, with the middle of a smooth cutoff at 330 eV in the searches and then at 540 eV. HSE06, DD-PBE0 and HISS are single points at those structures, at 510 eV. DD-PBE0 has 1/ε∞ = 0.243 of exact exchange, by the film's calculated ε∞, and HISS is a double range-separated hybrid. An even number of electrons was relaxed without spin, and then tested for a lower magnetic state in r²SCAN, but in the hybrids' single points only at saddles with a narrow gap, and where Ta has about a fifth or more of r²SCAN's highest filled level. \"HSE06, relaxed\" is no single point, but has each structure converged again in HSE06. At each charge DFT relaxed starting structures about the site, and for a full shell that stayed there a learned potential proposed more. The lowest form at the site was taken, which needn't be the lowest in the cell. Where hops were searched, it then settled, step by step, into any lower minimum that it reaches with its electrons kept, either over less than 0.2 eV or, if that minimum is no hop away, by a way no higher than its lowest hop. Values are for the settled form unless they say otherwise. No search was made for single electrons on one or two Ta ions, which r²SCAN may not hold. A vacancy lies at that O site of the perfect film which is left over when all O are matched to those by the least movement, so it can move while trapped electrons stay on some of the same metals. An ionised one often settles at another site, and its main level then includes that move. Annealing, which wasn't done, would let an ionised one find lower sites and the glass close up further about it, and so raise its levels. Where no other start held two electrons, some moved metals or an O by 1 to 3 Å to make room for them, and how fast such a form arises is unknown. A formation energy has the Fermi level at the conduction edge, counts O from ½O₂ and H from ½H₂ at rest, and has Kumagai and Oba's correction for a charge's images. A level (q/q′) is the Fermi level at which those charges tie. Levels are counted from the same method's conduction edge in the perfect cell, with its atoms at rest, so a negative one is in the gap and a positive one in the band. That edge is at Γ, from a 2×2×2 mesh. Electrons that spread over more than a quarter of the atoms are the band's, and give no value. Atoms' shares and charges, lengths and harmonic wavenumbers are r²SCAN's. A free energy adds the ideal gas and three modes for each atom that comes or goes, and no other change in the film's vibrations or edges. To see whether the glass itself had relaxed, each full shell's form was undone, with any missing O put back in the best of up to 25 holes. A form one hop away wasn't, and may include such a gain. It's the end of one of the lowest few hops, and others may end lower. A metal counts as bonded to O and to H within 2.65 and 2.45 Å for In and 2.6 and 2.3 Å for Ta. A bond to O is broken or made if it passes that by 0.15 Å on both sides. Coordinates are in Å from the O, the vacant site, the H or the middle of two H.", "film's_making": "The film is modelled by 6 cubic and periodic cells of 160 atoms, with no surface and no hydrogen of their own. They're fully oxidised (In at +3, Ta at +5), so no cation dopes them, and they have no carriers. A learned potential cooled each from a melt, at 30 K/ps from 1,900 to 700 K, at no pressure. Its cations began mixed at random, and cells so small can't show whether they would separate. r²SCAN relaxed the cells to zero pressure, though a cube keeps a shear stress, mostly of 1 to 2 GPa, and aged them: it put a vacancy (neutral, and +2) or a proton at each O, or a hydride beside each metal atom, relaxed, undid that and relaxed again, and kept forms that were over 0.04 eV lower with no O–O or metal–metal bond. A wider search can still find lower ones. A sputtered or ALD film isn't made so, and its structure may differ.", "known_errors": "A random sample of defects was repeated, across some tens of amorphous oxides of In or Sn with various other cations. At the same structures, 34 r²SCAN levels differed in VASP by 0.03 eV, and 70 formation energies by 0.05 (root mean squares; 2 and 4% of the gap). From each method's conduction edge, 136 levels lay on average 0.53 eV higher in r²SCAN than in the RPA with G₀W₀'s edge, and 0.38 higher in HSE06 (20 and 14% of G₀W₀'s gap). DD-PBE0's and HISS's differed from the RPA's by 2 and 4% of it (root mean squares), though their gaps are 19 and 23% wider. None of those was a one-electron level, or that of a hydroxyl's own search. The following tests are of the same methods in amorphous In–Ga–Zn oxides, and not in this film. At 34 sites r²SCAN's search was repeated with twice the effort and another seed. Of their 60 forms, 49 kept their energy within 0.05 eV. Seven came out lower, by up to 0.4 eV (about 30% of r²SCAN's gap), and four higher, by up to 0.75. Forms in five compositions were relaxed again in cells eight times as large, in r²SCAN at the lower cutoff and with no new search. Some bare vacancies then gave their electrons to the band, and fell by 0.4 to 1.5 eV (30% of r²SCAN's gap or more), so the small cell can hold forms that a film wouldn't. They were all three neutral ones whose filled level lay within 0.3 eV of the conduction edge, three of 13 from there to 0.7, and seven of nine at +1 within 0.6, but none of 13 deeper forms. With electrons kept at the defect, 39 levels moved by 0.05 eV (root mean square; 4% of that gap), and 81 formation energies by 0.06, but 20 others, in which more than five atoms move over 0.5 Å, by 0.18 (15%). Where the ionised vacancy barely stays at its site, how far it settles depends on the search. ", "lab_check": "Nothing that this method gives for defects in this film has been checked against measurements. Against six measured amorphous oxides with Sn or Mg, HSE06's gaps were on average 31% too narrow, and HISS's and DD-PBE0's 12 and 15% off (root mean squares). What follows is of the same method in oxides of In, Ga and Zn alone. We found no measured thermodynamic level or formation energy of this defect in an amorphous film, so those and their trends with composition are unchecked. In crystalline ZnO, each method makes the vacancy deep, with no stable +1 charge, as is observed. Its filled level's depth there was 32% (1.0 eV) less than its absorption peak's energy in HSE06, which misses our bar of 0.8 eV, and 9 to 11% less in DD-PBE0 and HISS. With no bar set, 53 neutral vacancies' filled levels in amorphous InGaZnO₄ were compared with the mean optical depths of states in two sorts of transistor, which were put down to vacancies only by comparison with DFT. On average HSE06's were 17 and 31% too shallow, DD-PBE0's 36 and 13% too deep, and HISS's within 15%. HSE06's gap of amorphous InGaZnO₄ is 21% under measured ones, and DD-PBE0's and HISS's are 8 to 9% over.", "cell": {"atoms": "In50 Ta10 O100", "side_Å": 12.72, "film's_density_g/cm³": 7.25}, "site": "cell 6, site 93 (In2Ta), an O that was chosen at random, apart from its cell's others", "that_O_in_the_perfect_film": {"its_metals_(and_how_many_O_each_has)": "Ta at 2.01 Å (6 O), In at 2.13 Å (6 O), In at 2.15 Å (5 O)", "Bader_charge_e": -1.26, "electron's_potential_energy_over_the_mean_at_O_eV": -0.12, "atoms_within_3.5_Å_xyz": "O 0.00 0.00 0.00; Ta 0.43 -1.94 0.32; In -1.37 1.23 1.08; In 1.71 1.08 -0.73; O 2.00 -1.25 -0.56; O -1.60 -2.18 0.17; O 0.08 -1.55 2.25; O -2.53 0.87 -0.71; O 0.58 1.54 2.32; O 0.43 1.93 -2.23; In -2.47 -1.08 -1.49; O -1.56 3.13 -0.08"}, "cell's_gap_eV": {"r²SCAN": 1.64, "HSE06": 2.59, "DD-PBE0": 3.23, "HISS": 3.5, "HSE06, relaxed": 2.67}, "calculated_static_permittivity_in_the_correction": 18.8, "charges": [{"charge": "+2", "starting_structures": "20, of which 20 went to another place or bonding", "has_settled_at_another_O_site": {"its_metals_(and_how_many_O_each_has)": "In at 2.13 Å (5 O), In at 2.15 Å (7 O), In at 2.34 Å (6 O), In at 2.38 Å (6 O)", "Bader_charge_e": -1.27, "electron's_potential_energy_over_the_mean_at_O_eV": 0.19}, "from_the_chosen_site_Å": 2.84, "film's_change": {"furthest_move": "O by 2.58 Å", "move_over_0.5_Å": "2 O", "bonds_broken": "6 In–O", "bonds_made": "2 In–O and 1 Ta–O"}, "atoms_within_3.5_Å_xyz": "O -1.36 0.14 0.48; In -0.35 -1.46 1.46; In -0.37 1.92 1.13; In -2.11 -0.30 -1.40; O -0.44 -1.38 -2.13; O 1.75 -1.22 1.47; O 1.87 1.04 -1.65; In 2.70 0.14 0.13; O 1.85 1.85 1.31; O -0.10 0.10 2.94; O -0.47 -3.05 -0.01; O -0.14 3.17 -0.61; In 1.17 -0.38 -3.08", "formation_energy_eV": {"r²SCAN": 2.34, "HSE06": 2.2, "DD-PBE0": 2.82, "HISS": 2.98, "HSE06, relaxed": 2.26}, "of_which_the_images'_correction_in_r²SCAN_eV": 0.21}, {"charge": "+1", "starting_structures": "2, of which 2 gave electrons to the conduction band", "no_form": "r²SCAN found none here, and the hybrids weren't tried."}, {"charge": "0", "starting_structures": "30, of which 9 gave electrons to the conduction band", "trapped_electrons": {"of_the_highest_filled_level": "In with 4 O has 19% (and gains 0.60 e), In with 4 O has 15% (and gains 0.43 e)", "closest_of_those_metals": "In–In at 2.96 Å, against 3.57 in the perfect film"}, "film's_change": {"furthest_move": "O by 0.75 Å", "move_over_0.5_Å": "2 O", "bonds_broken": "1 In–O", "bonds_made": "1 In–O"}, "atoms_within_3.5_Å_xyz": "O 1.46 -1.00 -0.63; In -0.98 1.42 0.91; In 1.56 1.29 -0.61; Ta 0.41 -2.13 0.36; O -1.54 -1.87 0.22; O -2.49 0.81 -0.57; O 0.14 -1.51 2.25; O 0.76 1.60 2.47; O 0.39 1.96 -2.31; In -2.54 -1.07 -1.53", "trapped_electrons'_Kohn–Sham_level_eV": {"r²SCAN": -0.47, "HSE06": -0.92, "DD-PBE0": -1.53, "HISS": -1.31, "HSE06, relaxed": -1.11}, "formation_energy_eV": {"r²SCAN": 3.57, "HSE06": 3.31, "DD-PBE0": 3.33, "HISS": 3.82, "HSE06, relaxed": 3.3}}], "level_(+2/0)_from_the_conduction_edge_eV": {"r²SCAN": 0.62, "HSE06": 0.55, "DD-PBE0": 0.26, "HISS": 0.42, "HSE06, relaxed": 0.52}, "stable_charge_at_the_conduction_edge,_before_any_hop": {"r²SCAN": "+2", "HSE06": "+2", "DD-PBE0": "+2", "HISS": "+2", "HSE06, relaxed": "+2"}, "those_methods_agree_on_it": true, "notes": ["At charge 0, r²SCAN's search found a way under 0.2 eV high on which it gives electrons to the conduction band."], "note_on_the_runs": "A run of rough relaxations has up to four, with the time of all and the steps of the longest.", "run_times": ["rough r²SCAN relaxations of a search, in our DFT code, 19 runs (159 to 160 atoms): 114 to 1,331 s each on 4 vCPUs (AMD EPYC, AMD EPYC 9755, Intel Xeon).", "relaxations with a learned potential, and not DFT (159 atoms): 6 s on one shared H100.", "r²SCAN relaxation and single point, in our DFT code, 3 runs (159 to 160 atoms): 262 to 678 s each on 8 vCPUs (AMD EPYC, Intel Xeon).", "single points in HSE06, DD-PBE0, HISS, with the search for lower states, in our DFT code, 3 runs (159 to 160 atoms): 43 to 96 s each on one H100.", "HSE06 relaxation and single point, in our DFT code, 3 runs (159 to 160 atoms): 25 to 41 s each on one H100.", "the molecule O₂ in each method, in our DFT code (2 atoms): 53 s on one H200.", "r²SCAN force constants by finite differences, in our DFT code (160 atoms): 281 s on 8 vCPUs (AMD EPYC 9755).", "single points in r²SCAN, HSE06, DD-PBE0, HISS, with the search for lower states, in our DFT code (160 atoms): 132 s on one H100.", "single points in HSE06, with the search for lower states, in our DFT code (160 atoms): 41 s on one H100."]}